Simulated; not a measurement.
{"formula": "Y3Pd20P6", "space_group": "Fm-3m", "property": "Bader charges", "method": {"name": "r²SCAN, with Bader's analysis of the density", "program": "our DFT code", "known_error": "In our tests on over 100 crystals, our DFT code's and VASP's mean charges of an element differed by 0.01 e in the median, and by about 0.3 e at most, in perchlorates, where our DFT code's match a calculation with all the electrons."}, "notes": ["Sites are numbered by element in the order of the structure's list, and are given only where an element's atoms differ by 0.05 e or more.", "A Bader charge is not an oxidation state: in a salt it's usually smaller, and in an alloy it also counts how the atoms share the space.", "Our own script averages the atoms' charges, and gives any maximum of the density on a bond between two like atoms of a non-metal or metalloid to those atoms.", "Electrons between the atoms, as in an electride, count as an atom's unless the density has a maximum there."], "structure": {"cell": {"a": 12.187}, "sites": [["Y", "4a", 0, 0, 0], ["Y", "8c", 0.25, 0.25, 0.25], ["Pd", "32f", 0.3846, 0.3846, 0.3846], ["Pd", "48h", 0, 0.1729, 0.1729], ["P", "24e", 0.2627, 0, 0]], "relaxed_in": "r²SCAN", "starting_structure": "a calculated one from the Materials Cloud three-dimensional crystals database, as copied in the data set Massive Atomic Diversity"}, "values": {"mean_charges_e": {"Y": 1.83, "Pd": -0.25, "P": -0.08}, "charges_of_unlike_sites_e": {"Pd1": -0.16, "Pd2": -0.31}, "mean_basin_volumes_Å3": {"Y": 14.2, "Pd": 16.8, "P": 12.4}}, "ground_state": {"method": "r²SCAN", "program": "our DFT code", "energy_above_hull_meV_per_atom": 0, "magnetic_order": "none"}, "run_times": {"this_property": ["Our DFT code, r²SCAN single point with Bader charges (29 atoms, 6×6×6 k-mesh): 26 s on 16 vCPUs (AMD EPYC)."]}}